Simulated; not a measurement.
{"formula": "BaZnF4", "space_group": "Cmc2_1", "property": "effective masses", "method": {"name": "r²SCAN without spin–orbit coupling or phonons, as the bare bands' conductivity masses, averaged over each edge's carriers at 300 K", "program": "The DFT code and BoltzTraP2 26.3.1"}, "notes": ["A carrier's mass is the harmonic mean over directions.", "The distance to the next band is the least at one k-point, among the states within 0.1 eV of the edge.", "The remaining notes are on the crystal's structure and ground state.", "The gap of a halide in r²SCAN is typically 25 to 35% too narrow, by our tests."], "caution": "Some of these results are doubtful; see the notes after them.", "structure": {"cell": {"a": 4.212, "b": 14.5, "c": 5.822}, "sites": [["Ba", "4a", 0, 0.1464, 0], ["Zn", "4a", 0, 0.4121, 0.0375], ["F", "4a", 0, 0.0779, 0.5483], ["F", "4a", 0, 0.3012, 0.2396], ["F", "4a", 0, 0.3311, 0.7672], ["F", "4a", 0, 0.4718, 0.3612]], "relaxed_in": "r²SCAN", "starting_structure": "a measured one from the Crystallography Open Database"}, "values": {"electron_mass_mₑ": 0.54, "electron_masses_by_direction_mₑ": {"along c": 0.51, "along a": 0.53, "along b": 0.58}, "electron_density_of_states_mass_mₑ": 0.53, "effective_density_of_conduction_states_at_300_K_per_cm3": 9.7e+18, "conduction_bottom_at": "Γ", "distance_to_the_next_conduction_band_eV": 2.12, "hole_mass_mₑ": 4.6, "hole_masses_by_direction_mₑ": {"along a": 3.3, "along c": 3.5, "along b": 18}, "hole_density_of_states_mass_mₑ": 15, "effective_density_of_valence_states_at_300_K_per_cm3": 1.4e+21, "valence_top_at": "Γ", "distance_to_the_next_valence_band_eV": 0.0}, "ground_state": {"method": "r²SCAN", "program": "dft", "energy_above_hull_meV_per_atom": 2, "magnetic_order": "none"}, "notes_on_the_results": {"on_the_method": {"known_error": "We have no test on bands as narrow as its holes', whose masses depend strongly on the functional, and whose real carriers often hop as small polarons, while in our tests the electrons' masses of 12 semiconductors were 8% off HSE06's."}}, "run_times": {"this_property": ["r²SCAN single point with band energies, 2 runs (12 atoms, 48 k-points): 5 s (bands at 1 k-point) and 15 s (bands at 70 k-points) on 4 vCPUs (AMD EPYC).", "r²SCAN single point with band energies, 4 runs (12 atoms, 48 k-points): from 12 s (bands at 278 k-points) to 24 s (bands at 259 k-points) on 16 vCPUs (AMD EPYC), summing to 68 s.", "BoltzTraP2, band interpolation and Boltzmann transport (12 atoms, 4 bands, 575 irreducible k-points): 4 s on 4 vCPUs (AMD EPYC).", "Together these used 20 vCPU-minutes."]}}